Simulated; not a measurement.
{"formula": "Li3PaO4", "space_group": "I4/mmm", "property": "spin–orbit splittings at the band edges", "method": {"name": "r²SCAN with spin–orbit coupling", "program": "dft", "known_error": "In our tests on 11 semiconductors with no atom heavier than tellurium, r²SCAN's split-off energies were typically 5% under the measured ones (in Carrier and Wei, arXiv:cond-mat/0403409), while its gaps are usually too narrow, and its spin splittings have had only one test against measurement (Sakano et al., arXiv:1205.3005)."}, "notes": ["The bands, and so the gap, were made self-consistent with spin–orbit coupling, with no atom moved.", "The crystal has an inversion, which with time reversal keeps every level twofold, so no band's spins are split.", "Coordinates of k are in the reciprocal axes of the conventional cell.", "The remaining notes are on the crystal's structure and ground state.", "Few compounds of Pa have been made, so a missing competing phase is likelier than usual.", "Where empty 5f levels set the gap, that in r²SCAN can be far narrower than a hybrid functional's, and we haven't tested it against measurement.", "With spin–orbit coupling a gap in r²SCAN is usually too narrow, so it needn't be nearer the real one than the gap without."], "structure": {"cell": {"a": 4.51, "c": 8.389}, "sites": [["Li", "2a", 0, 0, 0], ["Li", "4d", 0, 0.5, 0.25], ["Pa", "2b", 0, 0, 0.5], ["O", "4c", 0, 0.5, 0], ["O", "4e", 0, 0, 0.2564]], "relaxed_in": "r²SCAN", "starting_structure": "a calculated one, made by putting other elements into a structure from the Materials Project or the Crystallography Open Database and relaxing it with the learned potential PET-OMat"}, "values": {"r²SCAN_gap_without_the_coupling_eV": 3.37, "r²SCAN_gap_with_the_coupling_eV": 3.05, "valence_top_at": "zone-boundary point k = (0, 0, 1)", "conduction_bottom_at": "zone-boundary point k = (0.5, 0.5, 0.5)", "valence_spin_splitting_meV": 0, "valence_spin_splitting_coefficient_α_eV_Å": 0, "conduction_spin_splitting_meV": 0, "conduction_spin_splitting_coefficient_α_eV_Å": 0}, "ground_state": {"method": "r²SCAN", "program": "dft", "energy_above_hull_meV_per_atom": 0, "magnetic_order": "none"}, "notes_on_the_results": {"notes": ["Without the coupling, the valence edge at the zone-boundary point k = (0, 0, 1) has three levels within 1.11 eV. With it, the second pair of levels there lies 823 meV lower than the first, and the third 2.01 eV lower. The closest fit to one threefold level has a split-off energy of 1.38 eV. That doesn't count as a value, since levels so far apart may be unrelated, and fit by chance.", "Without the coupling, the conduction edge isn't a threefold level that lies clear of the other bands, so it gets no split-off energy."]}, "run_times": {"this_property": ["r²SCAN+SOC single point with band energies (8 atoms, 5×5×5 k-mesh, with a search for the band edges over many further k-points): 5 s on 16 vCPUs (AMD EPYC)."]}}